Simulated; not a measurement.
{"formula": "RbNa2SbBr6", "space_group": "R3", "property": "electric field gradients and quadrupole couplings", "method": {"name": "r²SCAN+rVV10", "program": "dft", "known_error": "In our tests on 74 crystals, 83 quadrupole couplings of various elements lay typically 10% from the measured ones, and within 25% four times in five, though small ones can be far off."}, "notes": ["The gradients are for atoms at rest. Vzz is the tensor's principal value of largest size. A coupling is the size of eQVzz/h, for the isotope's tabulated quadrupole moment Q (Stone, IAEA, INDC(NDS)-0833, 2021). A site's number counts its element's sites in the structure's order.", "Spin–orbit coupling is left out, which can move the gradients at and beside Sb. In our tests it moved some heavy elements' by next to nothing, and Bi's in Bi₂Se₃ by over half.", "The remaining notes are on the crystal's structure and ground state.", "The gap of a halide in r²SCAN+rVV10 is typically 25 to 35% too narrow, by our tests.", "With spin–orbit coupling a gap in r²SCAN+rVV10 is usually too narrow, so it needn't be nearer the real one than the gap without."], "structure": {"cell": {"a": 7.512, "c": 20.288}, "sites": [["Rb", "3a", 0, 0, 0], ["Na", "3a", 0, 0, 0.199], ["Na", "3a", 0, 0, 0.7226], ["Sb", "3a", 0, 0, 0.5296], ["Br", "9b", 0.0065, 0.335, 0.1225], ["Br", "9b", 0.0944, 0.7434, 0.283]], "relaxed_in": "r²SCAN+rVV10", "starting_structure": "a calculated one from the Alexandria database"}, "values": {"sites": {"Rb": {"Vzz_1e21_V_per_m2": 1.98, "asymmetry": 0.0, "isotope": "87Rb", "quadrupole_coupling_size_MHz": 6.4, "highest_NQR_line_MHz": 3.2}, "Na1": {"Vzz_1e21_V_per_m2": 0.157, "asymmetry": 0.0, "isotope": "23Na", "quadrupole_coupling_size_MHz": 0.395, "highest_NQR_line_MHz": 0.197}, "Na2": {"Vzz_1e21_V_per_m2": 0.057, "asymmetry": 0.0, "isotope": "23Na", "quadrupole_coupling_size_MHz": 0.144, "highest_NQR_line_MHz": 0.072}, "Sb": {"Vzz_1e21_V_per_m2": -2.0, "asymmetry": 0.0, "isotope": "121Sb", "quadrupole_coupling_size_MHz": 26.2, "highest_NQR_line_MHz": 7.86}, "Br1": {"Vzz_1e21_V_per_m2": 20.5, "asymmetry": 0.31, "Vzz_axis": "towards a neighbouring Sb", "isotope": "79Br", "quadrupole_coupling_size_MHz": 153, "highest_NQR_line_MHz": 77.7}, "Br2": {"Vzz_1e21_V_per_m2": 25.7, "asymmetry": 0.2, "Vzz_axis": "towards a neighbouring Sb", "isotope": "79Br", "quadrupole_coupling_size_MHz": 192, "highest_NQR_line_MHz": 96.5}}}, "ground_state": {"method": "r²SCAN+rVV10", "program": "dft", "energy_above_hull_meV_per_atom": 45, "magnetic_order": "none"}, "notes_on_the_results": {"notes": ["By Löwdin's projections, Br1's p orbital along the axis of Vzz holds 1.72 electrons, and the two across it 1.93 each on average; Br2's p orbital along the axis of Vzz holds 1.65 electrons, and the two across it 1.93 each on average. These counts move charge from anions to cations, so they compare only between sites with like neighbours, and to about 0.03 electron. In our tests such counts followed large changes of a gradient, but not always those of about 10%."]}, "run_times": {"this_property": ["r²SCAN+rVV10 single point with electric field gradients (10 atoms, 5×5×5 k-mesh): 50 s on 4 vCPUs (Intel Xeon).", "r²SCAN+rVV10 single point (10 atoms, 5×5×5 k-mesh): 39 s on 4 vCPUs (Intel Xeon).", "Together these used 5.9 vCPU-minutes."]}}